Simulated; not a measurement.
{"formula": "InAlN2", "space_group": "Pmc2_1", "property": "refractive index and optical absorption", "method": {"name": "r²SCAN by independent particles, moved to HSE06's gap, without excitons, local fields, phonons or spin–orbit coupling", "program": "dft", "known_error": "In our tests on 54 crystals with direct gaps over 1.2 eV, it missed the refractive index measured below the gap by 3% on average, while Abbe numbers were about a quarter too high, and absorption near the edge was often only half the measured."}, "notes": ["The onsets share the error of HSE06's gap. In our tests on 150 semiconductors to which it gave 1 to 4 eV, HSE06 missed the measured gap by 0.3 eV on average, and was up to about 1 eV too narrow in ionic ones.", "The remaining notes are on the crystal's structure and ground state.", "The gap in r²SCAN is typically 20 to 30% too narrow, by our tests."], "structure": {"cell": {"a": 3.294, "b": 5.771, "c": 5.372}, "sites": [["In", "2a", 0, 0.176, 0], ["Al", "2b", 0.5, 0.3394, 0.4984], ["N", "2a", 0, 0.1893, 0.5937], ["N", "2b", 0.5, 0.3659, 0.1484]], "relaxed_in": "r²SCAN", "starting_structure": "an ordered model of a disordered alloy, made by putting other elements into a structure from the Materials Project or the Crystallography Open Database and relaxing it with the learned potential PET-OMat"}, "values": {"refractive_index_at_long_wavelengths": 2.26, "electronic_permittivity": 5.09, "refractive_index_at_589_nm": 2.37, "refractive_index_at_589_nm_by_polarisation": {"along a": 2.34, "along b": 2.38, "along c": 2.39}, "birefringence_at_long_wavelengths": 0.059, "birefringence_at_589_nm": 0.051, "abbe_number": null, "onset_of_direct_absorption_at_1_per_μm_eV": 2.58, "onset_above_band_gap_eV": 0.07, "onset_of_direct_absorption_at_10_per_μm_eV": 3.62, "direct_absorption_at_589_nm_per_μm": 0, "efficiency_of_an_ideal_solar_cell_0.5_μm_thick_by_direct_absorption_percent": 10.4}, "ground_state": {"method": "r²SCAN", "program": "dft", "energy_above_hull_meV_per_atom": 39, "magnetic_order": "none"}, "notes_on_the_results": {"notes": ["Every transition is moved up by 0.73 eV, which makes the least direct gap 2.51 eV, as in HSE06. That is also its band gap.", "The transition across r²SCAN's least direct gap, at Γ, is allowed: its Kane energy 2|p|²/m is 2.62 eV, as a mean over polarisations (7.9 along a, 0.00 along b and 0.00 along c).", "Some polarisation reaches 1 per μm at 2.52 eV, and at 2.84 eV all of them do, a spread of 0.32 eV. By axis, it is first reached at 2.52 eV along a, 2.84 eV along b and 2.78 eV along c.", "Up to 10 eV, the mean ε₂, smoothed, has peaks of 5.3 at 5.8 eV, 5.5 at 6.8 eV, 5.7 at 8.0 eV and 5.9 at 9.2 eV.", "The mean index rises by 0.1457 from 656 to 486 nm, for an Abbe number of 9.4, which doesn't count, since the crystal absorbs at or near those wavelengths.", "Sunlight (AM1.5G) offers 6.1 mA/cm² above the band gap of 2.51 eV, of which a film 500 nm thick on a mirror, with no reflection at its front, absorbs 5.1. With only the radiative loss of a perfect absorber with that gap, a film's efficiency would be 10.4%.", "The remaining notes are on the crystal's structure and ground state.", "Another structure of this formula, one from the Materials Project in space group Pna2_1, lies 26 meV per atom below the crystal."]}, "run_times": {"this_property": ["HSE06 single point with band energies (8 atoms, 108 k-points, bands at 4 k-points): 15 s on 16 vCPUs (AMD EPYC).", "r²SCAN single point with independent-particle optics, 2 runs (8 atoms, 160 k-points): 9 s (1 k-point for the optics, 12 empty bands) and 1.9 min (24 empty bands) on 4 vCPUs (AMD EPYC).", "Together these used 12 vCPU-minutes."]}}